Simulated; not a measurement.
{"formula": "Ba3AlF9", "space_group": "Pnma", "property": "point defect", "of": {"defect": "K on Ba's site", "site": ["Ba", "4c", 0.1699, 0.25, 0.5429]}, "method": {"name": "r²SCAN supercell at one k-point, searched from several starting structures in PBEsol, corrected for its size, and set against HSE06's band edges", "program": "VASP 6.6.1, with our DFT code for the band edges and the permittivity, and pydefect 0.10.1 for the correction", "known_error": "Twenty-four acceptors' levels were 0.26 eV from measured ones on average, and mostly too deep; formation energies were 0.5 eV off for Schottky and Frenkel pairs, nearly all in halides, and a like calculation of neutral oxygen vacancies was 0.8 eV off."}, "notes": ["Only the nearest neighbours are listed, so longer bonds may be left out.", "The remaining notes are on the crystal's structure and ground state.", "The gap of a halide in r²SCAN is typically 25 to 35% too narrow, by our tests."], "caution": "Some of these results are doubtful; see the notes after them.", "values": {"stable_charges": null, "transition_levels": null, "formation_energy_with_fermi_level_at_valence_band_top_eV": null, "formation_energy_with_fermi_level_in_mid_gap_eV": null}, "structure": {"cell": {"a": 10.072, "b": 5.543, "c": 14.835}, "sites": [["Ba", "4c", 0.053, 0.25, 0.1015], ["Ba", "4c", 0.1699, 0.25, 0.5429], ["Ba", "4c", 0.2653, 0.25, 0.8202], ["Al", "4c", 0.4788, 0.25, 0.1682], ["F", "4c", 0.1381, 0.25, 0.275], ["F", "4c", 0.3281, 0.25, 0.1011], ["F", "4c", 0.3601, 0.25, 0.6523], ["F", "8d", 0.0458, 0.0179, 0.4071], ["F", "8d", 0.0812, 0.5192, 0.7413], ["F", "8d", 0.1491, 0.0032, 0.9567]], "relaxed_in": "r²SCAN", "starting_structure": "a measured one from the Crystallography Open Database"}, "ground_state": {"method": "r²SCAN", "program": "our DFT code", "energy_above_hull_meV_per_atom": 8, "magnetic_order": "none"}, "notes_on_the_results": {"notes": ["Charges from +1 to −1 were calculated, in a supercell of 104 atoms whose images lie 11.1 Å apart. There, at one mean-value k-point, away from Γ, VASP relaxed ten defect structures with PBEsol, and then, with r²SCAN, the best at each charge that the defect held. A relaxation stops, often at its first step in the second functional, once it is predicted to gain under 4 meV more in the first or 8 meV in the second, and that gain is counted. One that runs out of steps may have up to 50 meV left. The size correction (after Kumagai and Oba) uses a static permittivity of 8 to 55 by axis. Of three sites it is on the one that is lowest at a charge of −1, by 0.14 and 0.20 eV in PBEsol. Its other charges were started only there, and on another site its levels may differ.", "The band edges are HSE06's, by our DFT code, 8.9 eV apart. Aligned by the mean electrostatic potential, HSE06's valence-band top lies 1.06 eV below r²SCAN's, and its conduction-band bottom 0.29 eV above r²SCAN's, whose gap is 7.61 eV with the supercell's settings. Unless it is said below, a deep level stays put while those edges move, so its depth changes by that edge's shift.", "The defect's levels aren't settled, since at a charge of +1 and 0 a run didn't finish or didn't settle.", "The study goes on without counting those runs of the defect, so none of the numbers below is settled. That leaves no calculated state at a charge of +1, though one there may be stable. It may lie far lower, so any formation energy below may be far too high, and any charge beyond those that were calculated is a guess. As the Fermi level rises through the gap, the defect's charge goes from 0 to −1. (0/−1) lies 2.33 eV above the valence-band top and 6.62 eV below the conduction-band bottom: its hole traps itself on a pair of F that were 2.86 Å apart. That comes from the closed shell's own orbital, counted from the band edge, which avoids the self-interaction that spreads such a carrier. This level moves with that edge, so HSE06's shift is no part of its depth.", "At a charge of −1, it has 9 F at 2.60 to 3.00 Å, where Ba had 9 F at 2.51 to 2.90 Å. At a charge of 0 the defect has the trapped hole. It is shared by two F, which close from 2.86 to 2.02 Å and hold 49% of its orbital each.", "Formation energy, not settled: −2.08 eV with the Fermi level in mid-gap (0.06 eV at the valence-band top and −6.55 eV at the conduction-band bottom), under the conditions of growth that favour the defect most, with chemical potentials, counted from the elements at 0 K, of −5.14 eV for K and −10.37 eV for Ba, in equilibrium with F₂ gas at 1000 K and 1 bar, solid BaF₂ from the Materials Project, solid Ba₃Al₂F₁₂ from the Materials Project and solid KBaAlF₆ from our own calculations. Where the energy is below zero, the defect would form until it had moved the Fermi level. These energies put the crystal 8 meV per atom above its competing phases of other formulas, which is within the functional's error, so it is taken as level with them, which narrows the chemical potentials' range or fixes them.", "At a charge of 0 the defect can capture an electron from the conduction-band bottom, which frees 6.62 eV. Its luminescence isn't settled, since its levels aren't, so these numbers are only for information. The atoms then move, by 5.7 amu^½ Å in mass-weighted distance, and give 2.75 eV to phonons, so the emission peaks at 3.87 eV. Of that relaxation, 0.63 eV is the correction for the cell's size, mostly for the ions' polarisation beyond it. The motion and its forces are only those within the cell. By the forces that set off that motion, the phonons' mean energy is 46 meV, and so the Huang–Rhys factor is 59. That makes the band 0.84 eV wide at half its height in the cold, and 1.00 eV at 300 K. The two states' parabolas cross 1.4 eV up, which is the classical barrier to capture without light. Any error in HSE06's gap passes into these energies.", "At a charge of +1 at least one starting structure didn't settle, or rearranged the whole cell, and is left out."]}, "run_times": {"this_property": ["Our DFT code, r²SCAN single point (52 atoms, 12 k-points): 26 s on 4 vCPUs (AMD EPYC).", "Our DFT code, HSE06 single point (52 atoms, 8 k-points): 2.5 min on 32 vCPUs (AMD EPYC).", "Our DFT code, r²SCAN single point with band energies (52 atoms, 30 k-points, bands at 4 k-points): 21 s on 16 vCPUs (AMD EPYC).", "Our DFT code, r²SCAN DFPT Γ-point phonons, permittivity and Born charges with their ground state (52 atoms, 12 k-points, further k-points of its own for the field's response): 3.6 min on 16 vCPUs (AMD EPYC).", "pydefect, finite-size charge corrections, 16 runs: 2 to 4 s each on 4 vCPUs, summing to 45 s.", "Its runs, timed or not, include those on the perfect crystal, and any on an element, but not those behind its hull of competing phases."]}}